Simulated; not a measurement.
{"formula": "SrPdZn3", "space_group": "Cmcm", "property": "optical response and colour of a metal", "method": {"name": "r²SCAN", "program": "dft", "known_error": "In our tests on 21 metals, its reflectance near 633 nm missed the measured one by 4 percentage points in the median, but by 19 to 28 in copper, TiN and AuAl₂, and in an earlier test by 38 in VN."}, "notes": ["The spectrum is that of independent particles, without local fields or spin–orbit coupling. The free electrons' damping isn't calculated, but taken as 0.1 eV. The transitions between bands are smeared by 0.1 eV, and their lifetimes, which would smooth peaks and dips, are left out.", "A reflectance is a flat surface's at normal incidence, and the colour is that of its mirror reflection in daylight. They and ε are means over polarisations. The film is free-standing and has that mean ε, and the sunlight is AM1.5G. The sphere is far smaller than the wavelength, and a value for a range is a mean over photon energy.", "The lowest plasmon is taken as the first energy at which ε₁ rises through zero with an ε₂ under 2, or under 5 if that zero is sharp. The strongest peak of energy loss can lie far higher. Over 8 eV ε₁ often grazes zero, so the plasmon can be many eV wide, and another zero could have counted. Its energy hasn't been tested against measurement."], "values": {"unscreened_plasma_energy_of_free_electrons_eV": 5.11, "least_unscreened_plasma_energy_over_polarisations_eV": 4.39, "polarisation_of_plasmon_and_onset": "along a", "lowest_plasmon_eV": 10.82, "interband_onset_eV": null, "reflectance_percent": {"450 nm": 70, "550 nm": 76, "633 nm": 77, "650 nm": 77}, "permittivity_at_633_nm": {"ε1": -18, "ε2": 15}, "interband_ε2": {"0.5 eV": 85, "0.75 eV": 50, "1 eV": 36, "1.25 eV": 32, "1.5 eV": 27, "2 eV": 13, "3 eV": 4.6, "5 eV": 3.3}, "plasmonic_quality_−ε1/ε2_at_633_nm": 1.2, "colour_CIELAB": {"L*": 90, "a*": -1, "b*": 5, "C*": 5}, "sunlight_absorbed_by_an_opaque_piece_percent": 25, "daylight_through_a_10_nm_film_percent": 31, "width_of_hyperbolic_range_eV": 0.0, "absorption_of_a_small_sphere_in_water_um2_per_um3": {"400 to 700 nm": 25, "700 to 1350 nm": 3.4}, "mean_interband_ε2_from_800_to_2500_nm": 42}, "structure": {"cell": {"a": 6.217, "b": 10.445, "c": 6.169}, "sites": [["Sr", "4c", 0, 0.2397, 0.25], ["Pd", "4c", 0, 0.6429, 0.25], ["Zn", "4c", 0, 0.8859, 0.25], ["Zn", "8e", 0.2757, 0, 0]], "relaxed_in": "r²SCAN", "starting_structure": "a calculated one from the Alexandria database"}, "ground_state": {"method": "r²SCAN", "program": "dft", "energy_above_hull_meV_per_atom": 38, "magnetic_order": "none"}, "notes_on_the_results": {"notes": ["The free electrons' plasma energy is 5.11 eV (5.7 along a, 4.4 along b and 5.2 along c). The plasmon is given for light polarised along a, where the crystal conducts best. With the transitions between bands, the lowest plasmon lies at 10.82 eV, where that polarisation's ε₁ rises through zero and ε₂, with the free electrons' part, is 0.87.", "For light polarised along a, the ε₂ of the transitions between bands is already over 1 at 0.3 eV, the lowest energy that is looked at, so no onset is given. A clear window, in which it stays under 1 just above the plasmon, is looked for only where the plasmon lies under 5 eV.", "At 633 nm, depending on the polarisation, it reflects 78% along a, 77% along b and 76% along c, a contrast of 3 points by the unrounded values.", "The absorption of a small sphere of it in water has no strong, clear peak between 0.5 and 5 eV, but rises to 123 μm² per μm³ by 5 eV. The sphere's plasmon needs ε₁ near −3.5 and a small ε₂.", "From 7.06 eV to 7.53 eV, ε₁ is negative for one polarisation and positive for another. But to count as hyperbolic it has to be larger in size than ε₂ in both, and no such range is 0.05 eV wide. Within that stretch it comes nearest at 7.37 eV, where ε is −0.06 + 2.6i along a, 0.21 + 2.6i along b and −0.22 + 2.7i along c."]}, "run_times": {"this_property": ["r²SCAN single point with independent-particle optics (10 atoms, 300 k-points, 150-point k-mesh for the optics, 144 bands, k·p interpolation between the k-points): 1.9 min on 4 vCPUs (AMD EPYC)."]}}